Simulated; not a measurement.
{"material": "amorphous Si₁O₀.₈N₀.₈ on monolayer WS₂", "family": "amorphous insulators on monolayer channels", "design": {"channel": "WS2", "host": "Si", "guest": null, "share": 0.5, "nitrogen": 0.5}, "what": "one periodic stack of amorphous Si₁O₀.₈N₀.₈ and monolayer WS₂, with two interfaces", "formula": "W12H8N44O44S24Si53", "method": "A stack is periodic, with one perfect trigonal prismatic sheet of 12 formula units between the two faces of a film of the insulator. The film was melted and quenched alone by the learned potential PET-MAD, with every mass set to 25 u, and four hydrogens on each face, which extra anions balance (two H₂O in an oxide). Restraints kept it within 21 Å, the anions apart, and each hydrogen on an anion near its face. That potential, with D3's dispersion, laid the sheet on the film and set the stack's height. Then r²SCAN+rVV10 relaxed its atoms for up to about eight steps at Γ, and r²SCAN at one other k-point lined up the sheet and the film's middle by the potentials at their atoms. The insulator's edges are medians over 5 cells of the glass alone, which PET-MAD quenched and r²SCAN relaxed. They are from PBE0 with 1/ε∞ of exact exchange, in one snapshot of PET-MAD's zero-point and 300 K vibrations. The sheet is cut from the 2H crystal, as r²SCAN+rVV10 relaxes that. Its edges are the free sheet's in HSE06, each moved as spin–orbit coupling moves r²SCAN's. The code is our DFT code, but for the crystal, the spin–orbit shifts and the glass's ε∞, which are VASP's.", "check_against_measurements": {"summary": "This method failed its check, against 20 barriers for holes by photoemission on MoS₂ and WS₂ of one or more layers. A change of insulator was 1.31 eV off (root mean square), where 0.5 was allowed and predicting no change gives 1.28. The values were 1.0 eV off, and the worst, one each of TiO₂ and ZnO, 2.5 eV. Three changes of channel on silica were 0.95 eV off, against 0.57. Six conduction edges by internal photoemission were from 0.4 eV too low to 1.4 eV too high. These figures are from before hydrogen was tethered to the anions in the melt. The channel's gap, which the barrier for electrons subtracts, is unchecked, as are the density, the permittivity and the bonds.", "properties": {}}, "caveats": ["The barriers rest on the dipoles of the film's faces, which the potential and the assumed amount of hydrogen set, and the standard errors leave that out. The potential feels no long-range field, and nothing keeps a film unpolarised. So a stack's barriers are for the film's middle, between faces whose own can differ by 2 eV. An insulator that is grown on a sheet may meet it quite differently, and its screening of the sheet's gap isn't included.", "A stack has a gap if r²SCAN gives it over 0.3 eV at its one k-point. The others are averaged in, and the mean is unsound if they are the majority.", "By our own rule, a cell is partly crystallised if its cations' strongest Bragg peak is over half a perfect crystal's. Glassy ones have 0.15 to 0.4 of it, and some lie between.", "The hybrid's gaps of these glasses can miss those of real films by about 2 eV either way. Silica's is 9.9 eV against a measured 8.9 (Afanas'ev and Stesmans, 2000).", "The quick quench leaves defects in some films, such as molecules of water, or silicon with under four anions."], "against_photoemission": "This very pair wasn't compared. In the check's SiO₂ on monolayer WS₂, the barrier for holes is 0.97 eV above one group's measured value. In the check's SiO₂ on multilayer WS₂, the insulator's conduction edge over the channel's valence edge is 0.59 eV above one group's measured value, and the barrier for holes is 0.85 eV above one group's measured value. Nitrogen moves the valence edge, and this design may miss by another amount.", "this_stack": {"electron_barrier_ev": 1.835, "hole_barrier_ev": 2.503, "r2scan_gap_at_one_k_point_ev": 1.878}, "mean_of_all_stacks": {"electron_barrier_ev": 2.392, "hole_barrier_ev": 1.946, "percent_with_a_gap": 81.25}, "partly_crystallised": false, "strongest_bragg_peak_of_the_cations": 0.181, "closest_pair_across_without_hydrogen": {"atoms": "S–O", "angstrom": 2.95}, "hydrogens_on_no_anion": 0, "oxygens_with_two_or_more_hydrogens": 0, "silicons_with_under_four_anions": 6, "quench_ps": 14.1, "structure_from_learned_potential": {"lattice_angstrom": [[10.97, 0.0, 0.0], [-5.485, 9.5, 0.0], [0.0, 0.0, 27.905]], "sites_fractional": [["W", 0.1333, 0.6353, 0.0558], ["S", 0.8002, 0.3013, 0.9999], ["S", 0.7997, 0.3024, 0.1119], ["W", 0.3007, 0.9686, 0.0554], ["S", 0.9672, 0.6349, 0.9993], ["S", 0.9662, 0.6359, 0.1114], ["W", 0.1328, 0.1344, 0.0552], ["S", 0.7991, 0.8019, 0.0], ["S", 0.8006, 0.8021, 0.1116], ["W", 0.2996, 0.4679, 0.0566], ["S", 0.9658, 0.1351, 0.9999], ["S", 0.967, 0.1347, 0.1118], ["W", 0.4665, 0.8013, 0.0563], ["S", 0.1341, 0.4683, 0.0003], ["S", 0.1331, 0.4691, 0.1123], ["W", 0.4675, 0.3013, 0.0556], ["S", 0.1339, 0.9686, 0.9991], ["S", 0.1322, 0.9671, 0.1103], ["W", 0.6332, 0.6346, 0.0561], ["S", 0.3008, 0.3027, 0.9999], ["S", 0.2988, 0.2991, 0.1112], ["W", 0.7999, 0.9687, 0.056], ["S", 0.465, 0.6333, 0.0011], ["S", 0.4676, 0.6354, 0.1124], ["W", 0.6332, 0.1352, 0.056], ["S", 0.3011, 0.8011, 0.9998], ["S", 0.3, 0.8024, 0.1118], ["W", 0.8002, 0.4686, 0.0555], ["S", 0.4676, 0.135, 0.9995], ["S", 0.4663, 0.135, 0.1118], ["W", 0.9664, 0.8013, 0.0551], ["S", 0.6334, 0.4692, 0.9997], ["S", 0.6343, 0.4689, 0.1116], ["W", 0.9667, 0.3019, 0.0562], ["S", 0.6327, 0.9679, 0.0004], ["S", 0.6334, 0.9684, 0.1121], ["Si", 0.252, 0.1461, 0.6995], ["N", 0.1375, 0.2579, 0.2439], ["N", 0.3948, 0.6459, 0.3672], ["O", 0.7617, 0.2423, 0.4111], ["O", 0.8638, 0.971, 0.2424], ["Si", 0.0849, 0.9102, 0.6338], ["O", 0.5617, 0.2762, 0.6283], ["N", 0.3805, 0.2134, 0.4546], ["Si", 0.5582, 0.2348, 0.57], ["O", 0.2761, 0.6914, 0.6719], ["Si", 0.5428, 0.9613, 0.5628], ["Si", 0.7045, 0.3105, 0.3735], ["O", 0.967, 0.8008, 0.8811], ["N", 0.4086, 0.3814, 0.6058], ["Si", 0.1682, 0.8525, 0.4162], ["O", 0.6861, 0.6357, 0.3805], ["N", 0.3964, 0.3102, 0.6994], ["Si", 0.0441, 0.921, 0.7356], ["O", 0.4476, 0.9052, 0.5155], ["N", 0.0791, 0.0349, 0.2998], ["O", 0.554, 0.8396, 0.7095], ["O", 0.865, 0.2658, 0.4951], ["N", 0.7027, 0.3813, 0.5459], ["O", 0.7288, 0.9866, 0.479], ["Si", 0.1966, 0.5056, 0.4574], ["N", 0.8613, 0.766, 0.3196], ["Si", 0.8448, 0.5256, 0.57], ["Si", 0.3176, 0.4604, 0.3754], ["N", 0.2418, 0.9119, 0.4725], ["O", 0.5359, 0.9047, 0.4097], ["N", 0.4286, 0.3921, 0.3759], ["O", 0.2034, 0.0377, 0.851], ["N", 0.1734, 0.8748, 0.2973], ["N", 0.0347, 0.4573, 0.4258], ["Si", 0.2956, 0.1997, 0.593], ["N", 0.3323, 0.8003, 0.7591], ["N", 0.9458, 0.4415, 0.573], ["O", 0.7111, 0.1721, 0.8038], ["Si", 0.0948, 0.8674, 0.8412], ["N", 0.0041, 0.9109, 0.5811], ["N", 0.6142, 0.4759, 0.2991], ["Si", 0.0012, 0.5621, 0.3867], ["Si", 0.2871, 0.7972, 0.4986], ["N", 0.8113, 0.6368, 0.6079], ["O", 0.6446, 0.8964, 0.5678], ["Si", 0.5957, 0.4845, 0.8183], ["Si", 0.6545, 0.884, 0.4347], ["O", 0.4921, 0.0808, 0.8603], ["Si", 0.1244, 0.5262, 0.5588], ["O", 0.0886, 0.1105, 0.7204], ["O", 0.7515, 0.7916, 0.7423], ["Si", 0.7487, 0.5756, 0.3381], ["Si", 0.7788, 0.6986, 0.6613], ["N", 0.4463, 0.4051, 0.2132], ["O", 0.3961, 0.9625, 0.6835], ["O", 0.5545, 0.4883, 0.4724], ["Si", 0.5533, 0.5396, 0.2526], ["Si", 0.4684, 0.4821, 0.7208], ["Si", 0.4139, 0.3696, 0.4382], ["Si", 0.3674, 0.4922, 0.5794], ["O", 0.1642, 0.2092, 0.5704], ["N", 0.6798, 0.6816, 0.2254], ["Si", 0.7992, 0.2921, 0.5427], ["N", 0.3656, 0.5558, 0.7067], ["N", 0.5504, 0.2281, 0.3526], ["O", 0.55, 0.5479, 0.8628], ["Si", 0.2336, 0.7742, 0.3233], ["Si", 0.3923, 0.7232, 0.7189], ["N", 0.0894, 0.3362, 0.6783], ["Si", 0.3795, 0.7658, 0.4036], ["Si", 0.8746, 0.7535, 0.5585], ["Si", 0.9825, 0.1007, 0.2765], ["O", 0.7097, 0.8049, 0.8316], ["O", 0.1653, 0.8202, 0.626], ["Si", 0.354, 0.9603, 0.7397], ["Si", 0.0114, 0.2157, 0.7208], ["Si", 0.5643, 0.1748, 0.8134], ["O", 0.4287, 0.5687, 0.2772], ["O", 0.4301, 0.8821, 0.6047], ["O", 0.3602, 0.7715, 0.2927], ["N", 0.8262, 0.4847, 0.3648], ["Si", 0.0508, 0.0599, 0.5465], ["Si", 0.0407, 0.8879, 0.3294], ["N", 0.24, 0.5144, 0.6026], ["N", 0.2886, 0.8399, 0.3795], ["N", 0.6453, 0.1403, 0.5641], ["N", 0.994, 0.2653, 0.7767], ["Si", 0.0241, 0.2395, 0.3578], ["O", 0.5912, 0.7721, 0.9143], ["N", 0.1934, 0.7933, 0.8403], ["Si", 0.291, 0.0865, 0.4911], ["O", 0.4772, 0.0996, 0.7651], ["N", 0.7537, 0.7652, 0.5227], ["Si", 0.7198, 0.8914, 0.7061], ["Si", 0.5178, 0.383, 0.6519], ["O", 0.588, 0.3328, 0.8206], ["O", 0.4912, 0.4837, 0.7766], ["Si", 0.2207, 0.4896, 0.6661], ["Si", 0.8256, 0.1586, 0.7731], ["O", 0.1257, 0.0523, 0.4989], ["N", 0.3545, 0.2193, 0.289], ["Si", 0.5553, 0.7053, 0.8605], ["N", 0.2233, 0.0013, 0.7342], ["N", 0.9671, 0.8283, 0.6828], ["Si", 0.4805, 0.3209, 0.3305], ["N", 0.2499, 0.0857, 0.2163], ["O", 0.093, 0.6183, 0.3364], ["Si", 0.2302, 0.0438, 0.2765], ["Si", 0.759, 0.9255, 0.5274], ["O", 0.922, 0.6534, 0.5306], ["N", 0.4168, 0.7054, 0.8374], ["O", 0.0929, 0.9249, 0.3855], ["Si", 0.736, 0.788, 0.3558], ["N", 0.6204, 0.5407, 0.6817], ["Si", 0.3148, 0.7641, 0.8207], ["N", 0.2202, 0.0872, 0.6416], ["Si", 0.8008, 0.7665, 0.7957], ["N", 0.2912, 0.687, 0.456], ["Si", 0.7496, 0.814, 0.2616], ["O", 0.1527, 0.4512, 0.5133], ["O", 0.9066, 0.0606, 0.5419], ["N", 0.1737, 0.3723, 0.3422], ["Si", 0.5922, 0.6345, 0.4967], ["O", 0.7756, 0.9003, 0.398], ["N", 0.2919, 0.4352, 0.4374], ["O", 0.4683, 0.5936, 0.5397], ["N", 0.9067, 0.1506, 0.3166], ["O", 0.1935, 0.692, 0.5435], ["N", 0.38, 0.1461, 0.5529], ["O", 0.7544, 0.601, 0.8014], ["O", 0.5689, 0.7273, 0.4575], ["N", 0.9823, 0.8623, 0.7911], ["O", 0.7369, 0.8234, 0.6553], ["N", 0.8165, 0.0677, 0.7205], ["N", 0.6421, 0.8064, 0.3101], ["Si", 0.3134, 0.8428, 0.6439], ["O", 0.971, 0.196, 0.4142], ["O", 0.0306, 0.6936, 0.4206], ["Si", 0.908, 0.2871, 0.4389], ["Si", 0.3099, 0.256, 0.2341], ["Si", 0.4566, 0.7019, 0.31], ["H", 0.4477, 0.4412, 0.1798], ["H", 0.1616, 0.3332, 0.271], ["H", 0.108, 0.2931, 0.2147], ["H", 0.1807, 0.0297, 0.1901], ["H", 0.162, 0.0968, 0.853], ["H", 0.3959, 0.059, 0.8663], ["H", 0.6828, 0.7934, 0.9256], ["H", 0.9803, 0.7489, 0.9065]]}, "structure_after_r2scan": {"lattice_angstrom": [[10.97, 0.0, 0.0], [-5.485, 9.5, 0.0], [0.0, 0.0, 27.905]], "sites_fractional": [["W", 0.1122, 0.6113, 0.055], ["S", 0.7782, 0.2771, 0.9988], ["S", 0.7787, 0.2784, 0.1114], ["W", 0.2791, 0.9445, 0.055], ["S", 0.9457, 0.6109, 0.9984], ["S", 0.945, 0.6111, 0.111], ["W", 0.1109, 0.1103, 0.0547], ["S", 0.7782, 0.7775, 0.9991], ["S", 0.779, 0.7777, 0.1111], ["W", 0.2779, 0.444, 0.0555], ["S", 0.9444, 0.1108, 0.9987], ["S", 0.9451, 0.1109, 0.1114], ["W", 0.4451, 0.7776, 0.0554], ["S", 0.1121, 0.4442, 0.999], ["S", 0.1112, 0.4444, 0.1116], ["W", 0.4454, 0.2775, 0.0551], ["S", 0.1124, 0.9444, 0.9985], ["S", 0.1106, 0.9429, 0.1105], ["W", 0.6115, 0.6107, 0.0552], ["S", 0.2784, 0.2779, 0.9989], ["S", 0.2771, 0.2759, 0.111], ["W", 0.7781, 0.9444, 0.0552], ["S", 0.4432, 0.6095, 0.9995], ["S", 0.4453, 0.6111, 0.1117], ["W", 0.6117, 0.1113, 0.0554], ["S", 0.2794, 0.7778, 0.9987], ["S", 0.2783, 0.7779, 0.1114], ["W", 0.7787, 0.4444, 0.0547], ["S", 0.4456, 0.1113, 0.9988], ["S", 0.4451, 0.1111, 0.1115], ["W", 0.9449, 0.7772, 0.0546], ["S", 0.6115, 0.4443, 0.9986], ["S", 0.6131, 0.4445, 0.1111], ["W", 0.945, 0.2776, 0.0551], ["S", 0.611, 0.9452, 0.9994], ["S", 0.6119, 0.9445, 0.1117], ["Si", 0.2584, 0.1512, 0.7001], ["N", 0.1386, 0.263, 0.2446], ["N", 0.3996, 0.6519, 0.3674], ["O", 0.7666, 0.2508, 0.4125], ["O", 0.8647, 0.9809, 0.2414], ["Si", 0.0919, 0.9165, 0.634], ["O", 0.5699, 0.2827, 0.6283], ["N", 0.3875, 0.2216, 0.4552], ["Si", 0.5655, 0.2413, 0.5697], ["O", 0.2873, 0.7002, 0.6717], ["Si", 0.5512, 0.9682, 0.5628], ["Si", 0.7083, 0.3181, 0.3749], ["O", 0.9692, 0.8005, 0.8804], ["N", 0.4128, 0.3858, 0.6064], ["Si", 0.1755, 0.8612, 0.4163], ["O", 0.6805, 0.6386, 0.3785], ["N", 0.4042, 0.3151, 0.6998], ["Si", 0.0485, 0.9259, 0.7359], ["O", 0.4542, 0.9109, 0.5161], ["N", 0.0798, 0.0381, 0.2995], ["O", 0.5599, 0.8435, 0.712], ["O", 0.8742, 0.2732, 0.4958], ["N", 0.71, 0.3882, 0.5459], ["O", 0.7369, 0.9937, 0.4783], ["Si", 0.2032, 0.5125, 0.4575], ["N", 0.8693, 0.7678, 0.3228], ["Si", 0.8521, 0.5325, 0.5698], ["Si", 0.3216, 0.4655, 0.3748], ["N", 0.2498, 0.9195, 0.4727], ["O", 0.5423, 0.9117, 0.4097], ["N", 0.4306, 0.3951, 0.375], ["O", 0.2054, 0.0426, 0.8526], ["N", 0.179, 0.882, 0.2976], ["N", 0.0408, 0.4654, 0.4265], ["Si", 0.3019, 0.205, 0.5935], ["N", 0.3333, 0.8006, 0.7594], ["N", 0.9532, 0.4488, 0.5732], ["O", 0.7151, 0.1768, 0.8037], ["Si", 0.0999, 0.8729, 0.8418], ["N", 0.0132, 0.9178, 0.5809], ["N", 0.6201, 0.4815, 0.2978], ["Si", 0.0057, 0.5701, 0.3874], ["Si", 0.2938, 0.8041, 0.4988], ["N", 0.8201, 0.6449, 0.6078], ["O", 0.6519, 0.9022, 0.5673], ["Si", 0.6008, 0.4884, 0.8187], ["Si", 0.662, 0.8911, 0.4339], ["O", 0.506, 0.089, 0.8642], ["Si", 0.1323, 0.5339, 0.5589], ["O", 0.095, 0.1169, 0.7217], ["O", 0.7588, 0.7964, 0.7426], ["Si", 0.7529, 0.5821, 0.3381], ["Si", 0.7858, 0.7052, 0.6612], ["N", 0.4464, 0.4114, 0.2125], ["O", 0.4047, 0.9699, 0.6856], ["O", 0.564, 0.4959, 0.4703], ["Si", 0.5558, 0.5451, 0.2523], ["Si", 0.4754, 0.487, 0.721], ["Si", 0.4198, 0.3763, 0.4373], ["Si", 0.3729, 0.4956, 0.5782], ["O", 0.1708, 0.2146, 0.5706], ["N", 0.6772, 0.6893, 0.2236], ["Si", 0.8065, 0.299, 0.5429], ["N", 0.3709, 0.5592, 0.707], ["N", 0.5562, 0.2353, 0.3525], ["O", 0.5545, 0.5506, 0.8633], ["Si", 0.2377, 0.7803, 0.3233], ["Si", 0.3976, 0.7264, 0.7196], ["N", 0.0971, 0.3392, 0.6773], ["Si", 0.3859, 0.7726, 0.4037], ["Si", 0.8831, 0.7608, 0.558], ["Si", 0.985, 0.1065, 0.277], ["O", 0.714, 0.8071, 0.8319], ["O", 0.1742, 0.8277, 0.6278], ["Si", 0.3561, 0.962, 0.7414], ["Si", 0.0175, 0.2209, 0.7202], ["Si", 0.5685, 0.1781, 0.8158], ["O", 0.4322, 0.5732, 0.2781], ["O", 0.441, 0.8956, 0.6058], ["O", 0.3624, 0.7748, 0.2923], ["N", 0.8299, 0.4922, 0.3662], ["Si", 0.0577, 0.0664, 0.5461], ["Si", 0.0454, 0.8931, 0.3301], ["N", 0.2485, 0.5217, 0.6024], ["N", 0.2942, 0.8456, 0.3796], ["N", 0.6531, 0.1472, 0.5637], ["N", 0.9983, 0.2788, 0.7745], ["Si", 0.0272, 0.2449, 0.3578], ["O", 0.5917, 0.7743, 0.914], ["N", 0.2034, 0.8041, 0.8407], ["Si", 0.2983, 0.0935, 0.491], ["O", 0.475, 0.0984, 0.7693], ["N", 0.7622, 0.7718, 0.522], ["Si", 0.7252, 0.8952, 0.7067], ["Si", 0.5247, 0.3885, 0.6516], ["O", 0.5912, 0.336, 0.8213], ["O", 0.4984, 0.49, 0.7768], ["Si", 0.2292, 0.4931, 0.6654], ["Si", 0.8305, 0.1691, 0.7716], ["O", 0.1324, 0.059, 0.4986], ["N", 0.36, 0.2237, 0.2879], ["Si", 0.5591, 0.7072, 0.8604], ["N", 0.2271, 0.0047, 0.7344], ["N", 0.972, 0.8347, 0.6828], ["Si", 0.486, 0.3269, 0.3296], ["N", 0.2492, 0.0911, 0.2157], ["O", 0.0968, 0.6254, 0.3369], ["Si", 0.2322, 0.0491, 0.2761], ["Si", 0.7661, 0.9315, 0.5266], ["O", 0.9292, 0.6597, 0.5302], ["N", 0.421, 0.7061, 0.8359], ["O", 0.1036, 0.9364, 0.3855], ["Si", 0.7417, 0.7937, 0.3542], ["N", 0.6273, 0.5465, 0.6816], ["Si", 0.3181, 0.7652, 0.8207], ["N", 0.2255, 0.0934, 0.6423], ["Si", 0.8063, 0.7696, 0.7963], ["N", 0.2984, 0.6938, 0.4564], ["Si", 0.7415, 0.826, 0.2575], ["O", 0.1629, 0.4589, 0.5139], ["O", 0.9132, 0.0661, 0.5422], ["N", 0.1768, 0.3768, 0.3419], ["Si", 0.6009, 0.6406, 0.4955], ["O", 0.7815, 0.9056, 0.3969], ["N", 0.2976, 0.4414, 0.437], ["O", 0.4786, 0.5963, 0.5393], ["N", 0.9077, 0.1543, 0.3174], ["O", 0.2, 0.6998, 0.5438], ["N", 0.3872, 0.1528, 0.5534], ["O", 0.7594, 0.6039, 0.8016], ["O", 0.5765, 0.7356, 0.4577], ["N", 0.9872, 0.866, 0.7915], ["O", 0.7409, 0.8283, 0.6556], ["N", 0.8234, 0.0722, 0.7208], ["N", 0.646, 0.8151, 0.309], ["Si", 0.3237, 0.8522, 0.645], ["O", 0.975, 0.2025, 0.4143], ["O", 0.037, 0.7027, 0.4212], ["Si", 0.9143, 0.2951, 0.4392], ["Si", 0.3111, 0.262, 0.2339], ["Si", 0.46, 0.7074, 0.3102], ["H", 0.439, 0.453, 0.181], ["H", 0.164, 0.3371, 0.2723], ["H", 0.1094, 0.2999, 0.2158], ["H", 0.1727, 0.0356, 0.1914], ["H", 0.1635, 0.0999, 0.8588], ["H", 0.4091, 0.0609, 0.8717], ["H", 0.6849, 0.8007, 0.9251], ["H", 0.9785, 0.7447, 0.9052]]}, "definitions": "The barrier for holes is the channel's valence edge less the insulator's, and that for electrons is the insulator's conduction edge less the channel's. By our own rule, the glass's valence edge passes over one filled level for every 20 anions, which in oxides usually puts it 0.2 to 0.7 eV under the highest, and with nitrogen can put it further. Its conduction edge passes over up to as many empty levels that are spread over fewer than ten atoms.", "run_times": ["r²SCAN and HSE06 on the channel in our DFT code, 2 runs (3 to 12 atoms): 22 to 28 s each on 16 vCPUs (AMD EPYC, Intel Xeon).", "melt, quench and vibrations of the glass with PET-MAD, 6 runs (125 atoms): 1,807 to 3,124 s each on 4 vCPUs (AMD EPYC).", "r²SCAN relaxation of the glass in our DFT code, 5 runs (125 atoms): 89 to 434 s each on 16 vCPUs (AMD EPYC).", "levels of the glass in our DFT code, once with HSE06 and twice with dielectric-dependent PBE0, 5 runs (125 atoms): 281 to 481 s each on 16 vCPUs (AMD EPYC, Intel Xeon).", "r²SCAN relaxation of the glass in our DFT code, with no result: 279 s on 16 vCPUs (AMD EPYC).", "melt and quench of the film with PET-MAD, 16 runs (149 atoms): 1,593 to 3,053 s each on 4 vCPUs (AMD EPYC, Intel Xeon).", "relaxation of the sheet on the film with PET-MAD and D3, 16 runs (185 atoms): 352 to 789 s each on 4 vCPUs (AMD EPYC, Intel Xeon).", "r²SCAN+rVV10 relaxation of the stack in our DFT code, 16 runs (185 atoms): 47 to 224 s each on 16 vCPUs (AMD EPYC, Intel Xeon)."]}